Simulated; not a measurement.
{"step": "CNH2* → NH2* + C*", "face": "IrAl(110)", "about": "Part of a network of reactions for the thermal atomic layer deposition of IrAl on itself. The slab was cut from the crystal at rev-vdW-DF2's lattice (a = 3.006 Å), and is 6.5 Å thick, with its lowest 50% of atoms held and Al and Ir outermost. In rev-vdW-DF2 it had the lowest surface energy, by only 1 to 3%, of 8 endings of 5 low-index faces that aren't polar, each in its smallest cell, at chemical potentials midway between those of the film's equilibria with its two neighbouring solids. In rev-vdW-DF2's tests of this slab with Cl, CO and an adatom, a finer k-mesh than the energies' moved an energy of adsorption by up to 0.04 eV (2.2%), a wider cell (where the site was the same) by 0.02 eV (1.0%), and more held layers by 0.08 eV (4.1%), where the percentages are of those energies' mean size.", "method": "Plane-wave PAW DFT in our DFT code. rev-vdW-DF2 made the structures and vibrations, from starts that learned potentials proposed, and r²SCAN+rVV10, optB88-vdW and RPBE are single points on those structures. optB88-vdW is close kin to rev-vdW-DF2, so their agreement shows little, and RPBE has no dispersion, so it binds large fragments too weakly. A star marks what is adsorbed. Each fragment is alone in its cell on a clean face, where a film that grows is crowded and rough. Energies are electronic, with no zero-point energy unless they say so. The slab is Al32Ir32, with its lowest 32 atoms held, in a cell of 1.02 nm² by 22.5 Å, with a dipole correction. Its k-mesh is 2×2 shifted for structures and 3×3 for energies, which are extrapolated from a Gaussian smearing of 0.2 eV. Each energy had a search for lower electronic states. rev-vdW-DF2's also tested for a magnet, and the other methods have spin only where it found one. Wavenumbers are with the slab held still, so by the reduced mass the stretch of a bond to one of its atoms is too low, by up to about half where that atom is much the lighter. Reactants and products are each at their lowest found, and apart, from runs that aren't among those timed here. Atoms count as bonded within 1.22 times the sum of their covalent radii plus 0.1 Å, and hollows of different stacking aren't told apart.", "search": "The learned potential PET-MAD began 18 scans and 40 guesses with the bonds half made, and refined the lowest, which it also tried at 24 other places. Another learned potential climbed from 32 copies of the lowest tops. DFT tried 2 of the lowest paths, and a lower one may exist. Moves between sites and conformers are taken to be faster than the step. One calculator jumped between all these structures, which is the likely cause of any warning on its trajectory's energy.", "known_errors": ["Against 15 barriers of small molecules on Ru, Rh, Ir and NiAl, derived from measurements (three are those of functionals that match molecular beams, one of them RPBE), the mean absolute error was 0.41 eV (46% of the mean size) in rev-vdW-DF2, 0.50 (55%) in r²SCAN+rVV10, 0.35 (39%) in optB88-vdW and 0.16 (18%) in RPBE. On average rev-vdW-DF2 put the 7 from the gas 0.56 eV (77%) too low, the 5 splittings on the surface 0.29 eV (31%) too low and the 3 recombinations 0.28 eV (22%) too high. In rev-vdW-DF2, 29 differences between them of over 0.2 eV (0.87 on average) were 58% off, and 86% had the right sign. So rev-vdW-DF2 missed our pass mark (0.2 eV and 25%, with differences under 50% off and 85% right in sign). RPBE met it. Trends between faces are barely tested. No measured case had a halogen, a precursor or a large ligand, or was on Mo or a silicide.", "A random 162 steps were searched again on PET-MAD alone, about three times as hard and from another seed. In rev-vdW-DF2 its top was over 0.1 eV lower (about 14% of a typical barrier) in 24, and that much higher in 11. Only 10 of the lower ones were converged saddles that lead to the products, and those were at most 0.5 eV lower.", "As a test of the program alone, VASP made r²SCAN+rVV10 single points on the same structures for 1099 steps of smaller fragments without spin. Its barriers differed from our DFT code's by a mean 0.004 eV (0.6% of their mean size), and by at most 0.03."], "outcome": "The top is a saddle that was converged on DFT's forces, with a negative curvature along its mode. DFT relaxations from its two sides gave the structures before and after it. Those could stop at 0.05 eV/Å, so either may be a shelf and no true minimum.", "top_above_the_reactants_eV": {"rev-vdW-DF2": 1.68, "r²SCAN+rVV10": 1.82, "optB88-vdW": 1.5, "RPBE": 1.71, "range": "0.32 eV, 19% of their mean size (0.32 eV without RPBE)"}, "reaction_energy_eV": {"rev-vdW-DF2": 0.92, "r²SCAN+rVV10": 0.88, "optB88-vdW": 0.81, "RPBE": 1.29, "range": "0.48 eV, 49% of their mean size (0.11 eV without RPBE)", "signs": "agree"}, "rates": {"about": "By transition-state theory, at kT/h over the highest in free energy of the top and the two sides, with no tunnelling, diffusion or count of equivalent paths. Where two fragments meet, a constant is per site, and is to be multiplied by both coverages. The adsorbate's atoms vibrate harmonically on a rigid slab, with imaginary modes and those under 50 cm⁻¹ raised to that, which understates the entropy of what is loosely bound.", "°C": [200, 300, 400], "forward": {"rev-vdW-DF2_zero_point_change_to_the_top_eV": -0.1, "rev-vdW-DF2_prefactor_over_the_top_at_300_°C_per_s": "7.2e+12", "log10_rate_constant_per_s": {"rev-vdW-DF2": [-4.1, -1.1, 1.1], "r²SCAN+rVV10": [-5.6, -2.3, 0.0], "optB88-vdW": [-2.2, 0.5, 2.4], "RPBE": [-4.4, -1.3, 0.8], "range": [3.4, 2.8, 2.4], "range_without_RPBE": [3.4, 2.8, 2.4]}}, "backward": {"rev-vdW-DF2_zero_point_change_to_the_top_eV": -0.07, "rev-vdW-DF2_prefactor_over_the_top_at_300_°C_per_s": "2.9e+13", "log10_rate_constant_per_s": {"rev-vdW-DF2": [6.0, 7.4, 8.4], "r²SCAN+rVV10": [4.1, 5.9, 7.1], "optB88-vdW": [6.8, 8.0, 8.9], "RPBE": [9.6, 10.4, 10.9], "range": [5.5, 4.5, 3.8], "range_without_RPBE": [2.7, 2.1, 1.8]}}}, "in_rev-vdW-DF2": {"apart": {"CNH2*": "C to 2 Ir", "C*": "C to 2 Al and 2 Ir", "NH2*": "N to 1 Al and 1 Ir"}, "along_the_path": {"before": {"eV_against_the_top_on_the_structures_mesh": -1.64, "parting_C1–N2_Å": 1.32, "bonded": "C to 2 Ir"}, "top": {"eV_against_the_top_on_the_structures_mesh": 0.0, "parting_C1–N2_Å": 2.35, "bonded": "C to 1 Al and 2 Ir; N to 1 Al"}, "after": {"eV_against_the_top_on_the_structures_mesh": -0.38, "parting_C1–N2_Å": 3.17, "bonded": "C to 1 Al and 2 Ir; N to 1 Al"}}, "at_the_top": {"bonds_to_the_slab_Å": {"C1–Ir(s)": [1.89, 1.89], "C1–Al(s)": [2.4], "N2–Al(s)": [1.83]}, "own_bonds_Å": {"N2–H3": 1.02, "N2–H4": 1.02}, "bader_charge_e": -1.17, "bader_charges_e": {"C1": -0.58, "N2": -1.33, "H3": 0.37, "H4": 0.37}, "work_function_eV": {"clean": 5.22, "with_it": 4.77}, "d_band_centre_of_the_bonded_atoms_when_clean_eV": -1.69, "largest_move_of_a_slab_atom_Å": 1.02, "wavenumbers_cm-1": "106i 114 206 277 378 543 600 620 628 1501 3435 3533", "structure_Å": "C1 0.00 0.00 1.06; N2 1.45 -1.02 2.61; H3 0.80 -1.58 3.15; H4 1.73 -0.19 3.13; Al(s) 1.96 -1.37 0.88; Ir(s) -1.04 -1.03 -0.14; Ir(s) 0.63 1.32 -0.14"}}, "notes_on_the_results": {"doubts": ["The top moves an atom of the slab by 1.02 Å, so it doesn't simply lie on the face as that was cut."]}, "run_times": ["a search for a fragment's poses with the learned potential PET-MAD (68 atoms): 74 s on 16 vCPUs (AMD EPYC).", "a search for a step's saddles with the learned potential PET-MAD (68 atoms): 632 s on 16 vCPUs (Intel Xeon).", "rev-vdW-DF2 search for a saddle and its ends in our DFT code, with the learned potential PET-MAD choosing the steps (68 atoms): 1,274 s on 16 vCPUs (Intel Xeon).", "rev-vdW-DF2 relaxation of a slab in our DFT code (64 atoms): 18 s on 16 vCPUs (AMD EPYC).", "rev-vdW-DF2 single point on a slab in our DFT code, with a search for lower electronic states, 3 runs (64 to 68 atoms): 18 to 180 s each on 16 vCPUs (AMD EPYC).", "r²SCAN+rVV10 single point on a slab in our DFT code, with a search for lower electronic states, 2 runs (64 to 68 atoms): 67 to 135 s each on 16 vCPUs (AMD EPYC, Intel Xeon).", "optB88-vdW single point on a slab in our DFT code, with a search for lower electronic states, 2 runs (64 to 68 atoms): 24 to 34 s each on 16 vCPUs (AMD EPYC).", "RPBE single point on a slab in our DFT code, with a search for lower electronic states, 2 runs (64 to 68 atoms): 18 to 21 s each on 16 vCPUs (AMD EPYC).", "searches for saddles and their ends with a learned potential, and not DFT (68 atoms): 30 s on one shared H100.", "rev-vdW-DF2 force constants of an adsorbate by finite differences in our DFT code (68 atoms): 751 s on 16 vCPUs (Intel Xeon)."]}